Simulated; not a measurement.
{"formula": "Ag6Al5", "space_group": "P-1", "property": "Bader charges", "method": {"name": "r²SCAN, with Bader's analysis of the density", "program": "our DFT code", "known_error": "In our tests on over 100 crystals, our DFT code's and VASP's mean charges of an element differed by 0.01 e in the median, and by about 0.3 e at most, in perchlorates, where our DFT code's match a calculation with all the electrons."}, "notes": ["Sites are numbered by element in the order of the structure's list, and are given only where an element's atoms differ by 0.05 e or more.", "A Bader charge is not an oxidation state: in a salt it's usually smaller, and in an alloy it also counts how the atoms share the space.", "Our own script averages the atoms' charges, and gives any maximum of the density on a bond between two like atoms of a non-metal or metalloid to those atoms.", "Electrons between the atoms, as in an electride, count as an atom's unless the density has a maximum there."], "caution": "The crystal's structure or ground state is in some doubt; see the notes after the results.", "values": {"mean_charges_e": {"Ag": -0.69, "Al": 0.83}, "charges_of_unlike_sites_e": {"Ag1": -0.82, "Ag2": -0.66, "Ag3": -0.6, "Al1": 0.89, "Al2": 0.82, "Al3": 0.81}, "mean_basin_volumes_Å3": {"Ag": 19.7, "Al": 12.5}}, "structure": {"cell": {"a": 4.926, "b": 5.055, "c": 7.415, "alpha": 93.08, "beta": 96.33, "gamma": 99.33}, "sites": [["Ag", "2i", 0.103, 0.188, 0.3736], ["Ag", "2i", 0.2695, 0.5448, 0.0954], ["Ag", "2i", 0.443, 0.9134, 0.8118], ["Al", "1a", 0, 0, 0], ["Al", "2i", 0.1861, 0.3627, 0.7338], ["Al", "2i", 0.3587, 0.7238, 0.456]], "relaxed_in": "r²SCAN", "starting_structure": "a calculated one from the Alexandria database"}, "ground_state": {"method": "r²SCAN", "program": "our DFT code", "energy_above_hull_meV_per_atom": 45, "magnetic_order": "none"}, "notes_on_the_results": {"notes": ["The remaining notes are on the crystal's structure and ground state.", "Another structure of this formula, one from Alexandria in space group Cm, lies 8 meV per atom below the crystal."]}, "run_times": {"this_property": ["Our DFT code, r²SCAN single point with Bader charges (11 atoms, 528 k-points): 30 s on 16 vCPUs (Intel Xeon)."]}}